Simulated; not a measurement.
{"formula": "TiRhAs", "space_group": "F-43m", "property": "Seebeck coefficient against doping and temperature", "of": {"carriers": "electrons"}, "method": {"name": "Boltzmann equation at a constant relaxation time, on r²SCAN's bands with spin–orbit coupling", "program": "The DFT code and BoltzTraP2 26.3.1", "known_error": "In our tests on 18 doped crystals with gaps under 1 eV in r²SCAN, it missed 76 measured coefficients by 24 μV/K in the median, and nine in ten by under 100."}, "notes": ["BoltzTraP2 interpolated the bands from 133 k-points that symmetry leaves distinct, and misses further points near the edges by about 1 meV.", "Each mass is that of one parabolic band with as many electrons and the same conductivity or Seebeck coefficient. Those are of the electrons alone, and count the undoped crystal's own among them.", "While one sign of carrier conducts, the coefficient depends on how the relaxation time changes with energy, and not on its length. The second set of values has scattering in proportion to the density of states, which in doped crystals missed measurements by more, nearly always falling short, and sometimes had the wrong sign.", "Doping only moves the Fermi level in the static crystal's bands, which is crude at 10²¹ per cm³. Phonon drag and polarons are left out, and whether the crystal can be so doped or so heated isn't calculated."], "caution": "Some of these results are doubtful; see the notes after them.", "values": {"net_doping_per_cm3": [1e+18, 1e+19, 1e+20, 1e+21], "seebeck_coefficient_microvolt_per_K": {"300 K": [-537, -340, -159, -66], "600 K": [-655, -458, -269, -138], "900 K": [-387, -553, -368, -205]}, "seebeck_coefficient_with_scattering_by_density_of_states_microvolt_per_K": {"300 K": [-481, -286, -112, 24], "600 K": [-575, -377, -186, -22], "900 K": [-383, -446, -255, -78]}, "conductivity_over_relaxation_time_1e18_per_ohm_m_s": {"300 K": [0.042, 0.42, 4.1, 31], "600 K": [0.034, 0.34, 3.3, 24], "900 K": [0.039, 0.23, 2.3, 18]}, "undoped_seebeck_coefficient_microvolt_per_K": {"600 K": -78, "900 K": 60}, "undoped_seebeck_coefficient_with_scattering_by_density_of_states_microvolt_per_K": {"600 K": -225, "900 K": -38}, "undoped_conductivity_over_relaxation_time_1e18_per_ohm_m_s": {"600 K": 0.00064, "900 K": 0.033}, "undoped_carriers_of_each_sign_per_cm3": {"600 K": 1e+16, "900 K": 6.4e+17}, "fermi_level_above_the_conduction_band_bottom_eV": {"300 K": [-0.1, -0.04, 0.04, 0.2], "600 K": [-0.26, -0.14, -0.01, 0.15], "900 K": [-0.45, -0.29, -0.11, 0.09]}, "conductivity_mass_in_electron_masses": {"300 K": [0.67, 0.67, 0.69, 0.91], "600 K": [0.82, 0.82, 0.85, 1.2], "900 K": [1.2, 1.2, 1.2, 1.5]}, "seebeck_mass_in_electron_masses": {"300 K": [1.4, 1.4, 1.4, 2.3], "600 K": [1.8, 1.8, 1.8, 2.7], "900 K": [2.6, 2.6, 2.7, 3.3]}, "highest_power_factor_over_relaxation_time_1e10_W_per_m_K2_s": {"300 K": 13, "600 K": 46, "900 K": 78}, "doping_at_that_power_factor_per_cm3": {"300 K": 1e+21, "600 K": 1e+21, "900 K": 1e+21}, "seebeck_coefficient_at_that_power_factor_microvolt_per_K": {"300 K": -66, "600 K": -138, "900 K": -205}, "with_a_coefficient_of_at_least_100_microvolt_per_K": {"highest_power_factor_over_relaxation_time_1e10_W_per_m_K2_s": {"300 K": 11}, "doping_at_that_power_factor_per_cm3": {"300 K": 2e+20}, "seebeck_coefficient_at_that_power_factor_microvolt_per_K": {"300 K": -127}}, "gap_of_these_bands_eV": 1.0}, "structure": {"cell": {"a": 5.856}, "sites": [["Ti", "4a", 0, 0, 0], ["Rh", "4c", 0.25, 0.25, 0.25], ["As", "4b", 0.5, 0.5, 0.5]], "relaxed_in": "r²SCAN", "starting_structure": "a calculated one from the Open Quantum Materials Database"}, "ground_state": {"method": "r²SCAN", "program": "dft", "energy_above_hull_meV_per_atom": 0, "magnetic_order": "none"}, "notes_on_the_results": {"notes": ["The undoped crystal's own electrons and holes change the coefficient by 10 μV/K or more up to 10¹⁸ per cm³ at 900 K, and the second set's often at heavier doping and lower temperature too. Those values hang on the gap, and on giving electrons and holes the same relaxation time. r²SCAN usually makes a gap too narrow. HSE06 gives these bands a gap of 1.59 eV.", "The bands have a gap of 1.00 eV, against a gap of 1.04 eV without spin–orbit coupling.", "Within 0.3 eV of their bottom, the conduction bands have minima at X (3 valleys), at a point near k = (0.63, 0.63, 0) (12 valleys, in one spin–orbit branch, 0.21 eV higher) and at a point near k = (0.63, 0.63, 0) (12 valleys, in one spin–orbit branch, 0.26 eV higher). Here k is in the reciprocal axes of the conventional cell. Valleys with a barrier of under 15 meV between them count as one. Where the coupling parts the spins, a valley that is named for a point may lie beside it.", "The undoped values hang on the gap, and the coefficient above all on the assumption that electrons and holes have the same relaxation time. At 900 K the two sets disagree even in its sign, so the bands alone don't settle it. At 600 K they hold only for a perfect crystal, since a real one's defects can outnumber so few carriers. At 300 K the gap is too wide for the sums to give them.", "The highest power factor is sought among the dopings of 10¹⁷ to 10²¹ per cm³ that give the coefficient the carriers' own sign, and leave the Fermi level within 0.5 eV of the gap. At 300, 600 and 900 K it is still rising at one of those limits. At 300 K its coefficient is under 100 μV/K in size, so the carriers' own conduction of heat would leave a poor thermoelectric.", "The remaining notes are on the crystal's structure and ground state.", "At its size, the gap in r²SCAN is typically 20 to 40% too narrow, by our tests, and can be under half the real one."]}, "run_times": {"this_property": ["r²SCAN+SOC single point with band energies, 3 runs (3 atoms, 6×6×6 k-mesh): from 9 s (bands at 35 k-points) to 26 s (bands at 93 k-points) on 4 vCPUs (Intel Xeon), summing to 51 s.", "BoltzTraP2, band interpolation and Boltzmann transport (3 atoms, 16 bands, 133 irreducible k-points): 16 s on 4 vCPUs (AMD EPYC).", "BoltzTraP2, band interpolation and search for valleys (3 atoms, 16 bands, 133 irreducible k-points): 5 s on 4 vCPUs (Intel Xeon).", "Together these used 4.8 vCPU-minutes."]}}